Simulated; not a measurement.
{"formula": "Cs2YPuSe4", "space_group": "P2/m", "property": "relaxed structure and formation energy", "method": {"name": "r²SCAN+rVV10", "program": "dft", "known_error": "On compounds of Pa to Cm in our tests, with or without rVV10, it missed over 50 measured formation enthalpies by 0.07 to 0.08 eV per atom and 147 volumes by 2.2% on average."}, "notes": ["A learned potential took the relaxation's first steps, and DFT finished it. No distortion of lower symmetry was looked for, except any that an order of spins or orbitals brings, so the crystal may be unstable against one.", "The values with spin–orbit coupling rest on a further run, with no atom moved and the spins started along c. All the others leave it out. With Pa to Cm we haven't tested the coupling's effect on the formation energy against measurement, and it can differ much between functionals and between programs.", "The hull is built from a list of measured and predicted phases of these elements, in the same method. Most of those were relaxed by a learned potential and then loosely by DFT, which in a few left the potential's cell as it was.", "In our tests the cohesive energies of 22 transition metals missed by 0.4 eV per atom on average, and a compound carries its elements' errors in proportion.", "In our tests the cohesive energies of Th to Cm missed by up to 1 eV per atom.", "The density takes Pu's mass number as 244.", "A label such as Cs1 counts that element's sites, in the structure's order.", "The formation energy is relative to bcc Cs, hcp Y (ferromagnetic in r²SCAN+rVV10, unlike the real metal; the moments lower that metal by about 40 meV per Y atom), distorted δ-Pu (not its usual form, antiferromagnetic in r²SCAN+rVV10, unlike the real metal) and trigonal Se.", "Our list of phases has no other structure of this formula, so none was compared.", "A partly filled 5f shell has several states in r²SCAN, and a calculation can end in one that is up to 0.1 eV per atom above the lowest, with another gap and another ranking of the magnetic orders.", "The moments on plutonium are the spins alone, without the orbital moment, which opposes the spin and is usually as large or larger. The real moments on plutonium, and their order, may be quite different, or they may vanish. With five 5f electrons plutonium's real moment is about 1 μB at most, and with six it is zero, so a larger spin here doesn't mean a larger real moment.", "Plutonium has no stable isotope, so this crystal is radioactive.", "r²SCAN+rVV10 can choose the wrong magnetic order, or give one to a crystal that really has none."], "caution": "Some of these results are doubtful; see the notes after them.", "structure": {"cell": {"a": 7.383, "b": 4.289, "c": 8.656, "beta": 106.56}, "sites": [["Cs", "1a", 0, 0, 0], ["Cs", "1e", 0.5, 0.5, 0], ["Y", "1f", 0, 0.5, 0.5], ["Pu", "1g", 0.5, 0, 0.5], ["Se", "2m", 0.2245, 0, 0.6871], ["Se", "2n", 0.2661, 0.5, 0.312]], "relaxed_in": "r²SCAN+rVV10", "before_relaxation": {"source": "a calculated one from the Alexandria database", "space_group": "P2/m", "cell": {"a": 7.487, "b": 4.31, "c": 8.715, "beta": 106.6}, "sites": [["Cs", "1a", 0, 0, 0], ["Cs", "1e", 0.5, 0.5, 0], ["Y", "1f", 0, 0.5, 0.5], ["Pu", "1g", 0.5, 0, 0.5], ["Se", "2m", 0.2248, 0, 0.6859], ["Se", "2n", 0.2695, 0.5, 0.3157]]}}, "values": {"formation_energy_eV_per_atom": -1.935, "energy_above_hull_meV_per_atom": 4, "cohesive_energy_eV_per_atom": 4.49, "band_gap_eV": 0.63, "gap_is_direct": false, "least_direct_gap_eV": 0.84, "density_g_per_cm3": 5.78, "volume_Å3_per_atom": 32.84, "magnetic_order": "ferromagnetic", "kind_of_order_is_decided_in_this_method": false, "net_moment_μB_per_formula_unit": 5.0, "formation_energy_with_spin_orbit_eV_per_atom": -1.925, "band_gap_with_spin_orbit_eV": 0.64, "dimensions_of_bonding": 3, "is_polar": false, "nearest_neighbours_Å": {"Y–Se": 2.89, "Pu–Se": 2.94, "Cs–Se": 3.56}, "neighbours": {"Cs1": "6 Se (2 at 3.56 and 4 at 3.57 Å)", "Cs2": "6 Se at 3.60 Å", "Y": "6 Se (2 at 2.89 and 4 at 2.91 Å) [YSe₆ octahedron, angles 85 to 95°]", "Pu": "6 Se at 2.94 Å [PuSe₆ octahedron, angles 85 to 95°]", "Se1": "2 Y at 2.91 Å, 1 Pu at 2.94 Å and 3 Cs (1 at 3.56 and 2 at 3.60 Å)", "Se2": "1 Y at 2.89 Å, 2 Pu at 2.94 Å and 3 Cs (2 at 3.57 and 1 at 3.60 Å)"}, "lowest_mixture_of_other_formulas": [{"formula": "CsPuSe2", "space_group": "P6_3/mmc", "share_of_atoms": 0.5, "formation_energy_eV_per_atom": -1.832, "structure_is_from": "Alexandria"}, {"formula": "CsYSe2", "space_group": "R-3m", "share_of_atoms": 0.5, "formation_energy_eV_per_atom": -2.045, "structure_is_by_analogy": true}], "energy_above_that_mixture_meV_per_atom": 4}, "notes_on_the_results": {"notes": ["The lowest orders that were compared lie within 1 meV per magnetic atom of each other, so in this method the crystal would order only below about 10 K, if at all, unless other pairs of spins couple more strongly.", "Through its 6 Se, Y shares edges with 2 Y and 4 Pu. Through its 6 Se, Pu shares edges with 4 Y and 2 Pu. That count leaves out Cs.", "The magnetic order is undecided, since the lowest states are too close to rank with confidence.", "The gap depends on the order: in r²SCAN+rVV10 and on the same k-points, another state, with opposed spins and no net moment, has a gap that is 0.39 eV wider.", "The band gap is indirect, from Γ to the zone-boundary point k = (0.5, 0.5, 0). Both edges of the gap belong to the majority spin. The least direct gap within one spin lies at the zone-boundary point k = (0.5, 0.5, −0.5). r²SCAN puts the filled 5f levels of plutonium too high and the empty ones too low, so the real gap may be much wider than r²SCAN's. Here k is in the reciprocal axes of the conventional cell."]}, "run_times": {"relaxation_and_ground_state": ["The learned potential PET-OMat, first guess at the structure, which DFT may not use (8 atoms): 10 s on 4 vCPUs (AMD EPYC).", "r²SCAN+rVV10 single point, 5 runs (8 atoms, spin-polarised): from 82 s (72 k-points, light settings) to 1.9 min (80 k-points, light settings) on 4 vCPUs (Intel Xeon), summing to 8.4 min.", "r²SCAN+rVV10 single point, 11 runs (spin-polarised): from 24 s (16 atoms, 40 k-points, light settings) to 94 s (8 atoms, 150 k-points) on 16 vCPUs, summing to 8.6 min.", "r²SCAN+rVV10 relaxation (8 atoms, 72 k-points, spin-polarised, 6 steps): 3.3 min on 16 vCPUs (Intel Xeon).", "r²SCAN+rVV10 single point with band energies, 2 runs (8 atoms, 144 k-points, spin-polarised): 39 s (bands at 160 k-points) and 59 s (bands at 53 k-points) on 16 vCPUs.", "r²SCAN+rVV10 single point with band energies (8 atoms, 50 k-points, bands at 14 k-points, spin-polarised): 1.9 min on 4 vCPUs (Intel Xeon).", "r²SCAN+rVV10+SOC single point with band energies (8 atoms, 50 k-points, bands at 14 k-points): 1.8 min on 16 vCPUs (Intel Xeon).", "Together these used 4.8 vCPU-hours."]}}